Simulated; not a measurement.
{"material": "amorphous Co₅₀Fe₂₁Al₁₇Nb₁₂", "nominal_atomic_percent": {"Al": 17.0, "Co": 50.0, "Fe": 21.0, "Nb": 12.0}, "how_its_cells_were_made": "The learned potential PET-OMat-S 1.0 cooled 4 melts of about 100 atoms (starting temperature 1900 to 2100 K) at 21 to 190 K/ps, with its pressure corrected to DFT's, to 45% of their starting temperature, and then to 300 K in a few ps. VASP, in r²SCAN at one k-point, with collinear spin from a ferromagnetic start, then relaxed each glass's atoms and volume at 0 K. So fast a quench leaves more disorder than a real glass has, and the composition may really crystallise or unmix.", "cell": "Number 4 of 4. One cell's values scatter about the glass's.", "atoms_in_the_cell": {"Al": 17, "Co": 51, "Fe": 21, "Nb": 12}, "structure": {"method": "A learned potential's quench, relaxed in r²SCAN by VASP.", "cubic_cell_side_angstrom": 10.791, "positions_angstrom": {"Al": [[4.38, 5.69, 6.94], [4.48, 0.38, 6.34], [3.66, 7.98, 10.44], [4.76, 6.73, 4.61], [8.87, 0.58, 4.43], [2.3, 7.78, 8.07], [3.27, 0.51, 0.1], [5.4, 4.77, 10.79], [7.09, 6.01, 1.67], [3.09, 5.47, 9.21], [9.0, 10.67, 1.64], [8.85, 7.11, 4.97], [2.34, 10.31, 4.78], [8.89, 6.23, 8.04], [10.49, 0.28, 7.8], [5.16, 2.25, 3.79], [9.69, 2.35, 0.26]], "Co": [[10.11, 10.69, 10.25], [4.17, 9.44, 1.46], [2.02, 2.59, 1.1], [8.18, 10.12, 9.05], [3.99, 9.85, 8.4], [8.6, 8.5, 7.08], [10.78, 10.45, 3.35], [5.24, 3.63, 8.51], [2.48, 5.95, 3.67], [9.19, 4.6, 1.08], [6.51, 7.23, 6.56], [7.88, 3.95, 7.73], [8.78, 8.97, 3.27], [7.07, 0.62, 2.96], [2.97, 1.91, 5.1], [3.92, 4.35, 5.0], [7.29, 7.91, 8.97], [2.39, 7.61, 5.55], [9.35, 2.11, 2.57], [2.1, 0.9, 7.01], [0.57, 5.77, 8.45], [9.22, 6.92, 2.37], [0.47, 6.21, 1.76], [1.16, 9.35, 6.66], [9.62, 4.19, 9.43], [9.86, 6.53, 10.54], [4.41, 2.94, 1.49], [1.68, 9.33, 0.1], [0.1, 5.66, 4.39], [7.41, 3.34, 10.0], [8.35, 10.79, 6.77], [2.94, 3.44, 3.19], [3.57, 8.48, 3.6], [5.91, 7.42, 0.0], [4.3, 8.72, 6.13], [2.02, 9.94, 2.36], [7.73, 5.73, 10.22], [5.4, 0.68, 1.51], [9.96, 3.04, 4.62], [4.78, 10.5, 3.84], [5.44, 2.0, 10.4], [3.39, 3.26, 10.11], [1.76, 10.31, 8.92], [6.9, 7.02, 3.74], [9.94, 9.46, 5.48], [8.93, 1.79, 8.84], [4.71, 6.91, 2.04], [7.51, 2.86, 4.23], [3.28, 1.04, 2.57], [2.37, 7.65, 1.77], [7.5, 0.79, 0.03]], "Fe": [[1.38, 6.95, 10.45], [1.83, 5.55, 6.45], [6.3, 9.63, 7.53], [0.65, 0.69, 1.21], [5.77, 9.9, 10.12], [8.62, 4.82, 3.44], [1.39, 3.72, 5.02], [1.15, 1.64, 3.44], [0.25, 1.06, 5.53], [5.38, 2.95, 6.28], [3.89, 1.41, 8.63], [8.55, 2.28, 6.37], [6.31, 5.66, 8.47], [5.31, 4.74, 2.99], [9.54, 4.85, 6.08], [0.85, 4.47, 10.51], [8.4, 8.49, 0.22], [4.96, 7.7, 8.37], [10.63, 8.69, 1.27], [6.63, 0.98, 5.42], [0.01, 7.24, 6.53]], "Nb": [[2.86, 3.37, 7.38], [6.73, 9.2, 4.94], [6.52, 8.96, 2.07], [6.8, 4.94, 5.58], [2.95, 5.2, 1.24], [0.65, 8.04, 3.8], [0.45, 3.92, 2.43], [7.09, 3.01, 1.69], [10.43, 8.5, 9.02], [0.02, 3.18, 7.41], [1.23, 1.92, 9.51], [6.59, 1.43, 8.2]]}}, "density": {"method": "The volume that VASP's r²SCAN gave after the learned potential's quench.", "known_error": "Against 31 measured amorphous metals it was 3% high on average, and its root-mean-square error in a change was 9%.", "g_per_cm3": 7.6}}